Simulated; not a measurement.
{"material": "MoIr₃ on Si(110)", "family": "metallic compounds on silicon and germanium", "design": {"semiconductor": "Si", "face": "(110)", "contact": "MoIr3"}, "name": "MoIr₃ on Si(110)", "semiconductor": "Si", "semiconductor_face": "(110)", "contact": "MoIr3", "contact_structure": "relaxed from COD 1523680", "contact_space_group": "P6_3/mmc", "spin": "none, so any magnetic order is left out", "terminating_element": null, "segregated_element": null, "method": "Periodic cells of alternating semiconductor and contact, each with two interfaces and its own orientation of the contact, which takes the strain. The learned potential PET-MAD chose each cell's endings and arrangement. Our DFT code then relaxed all but the semiconductor's middle in r²SCAN (PAW, 480 eV). A barrier joins r²SCAN's Fermi level to the bulk's HSE06 band edges through the electrostatic potential in that middle, with spin–orbit coupling in the valence edge. It and the interface energy are means of the cell's two interfaces. The interface energy is against the bulk semiconductor and the strained contact, whose strain energy is the learned potential's, at the chemical potentials given, and against the pure element for any added atoms. A relaxation has settled once its forces are under 0.12 eV/Å and the next step promises under 0.03 eV, or once they are under 0.35 eV/Å and two steps have gained under 0.03 eV.", "check_against_measurements": {"summary": "This method failed its comparison with measurements on such contacts. Against published barriers of 12 compound contacts on Si and Ge, half of them sputtered nitrides and most with one reading, it was 0.30 eV off (root mean square). The difference between two contacts was 0.36 eV off, which is worse than the 0.26 eV of predicting none, and had the right sign in only 7 of 18 pairs that differ by 0.2 eV or more. Three of the nitrides, including the worst miss, had an amorphous layer at the interface, which the calculation lacks, but it fails without them too. SiGe and interface energies are unchecked. So these values are this method's, and aren't known to be a real contact's.", "properties": {}}, "notes": ["every interface is clean and at 0 K; the search lets the outer 3 to 4 Å of each crystal mix, which for a reactive metal can take up most or all of the contact, as that may be only 11 Å thick", "the search is short and can miss the lowest arrangement, and the barriers have no image lowering or band bending", "the k-mesh is shifted to leave out the zone's centre, so states at a band's very edge aren't sampled; a negative barrier means that the Fermi level lies in the band, and its size is rough", "VASP supplied the band edges' small steps from the k-mesh to the true extrema, and the spin–orbit shift"], "caution": "Some of these results are doubtful; see the notes after them.", "electron_barrier_eV": 0.55, "hole_barrier_eV": 0.57, "hse06_band_gap_eV": 1.12, "interface_energy_J_per_m2": 0.6, "values_are": "means over the cells", "cells_without_a_result": 0, "barrier_standard_error_eV": 0.14, "barrier_standard_error_is": "from these cells' scatter", "chemical_potentials_against_the_elements_eV": {"Si": 0.0, "Mo": -0.72, "Ir": -0.24}, "cells": [{"contact_face": "(0001)", "contact_strains_percent": [0.9, -1.1], "area_angstrom2": 104.6, "formula": "Ir76Mo24Si130", "electron_barrier_eV": 0.41, "hole_barrier_eV": 0.71, "interface_energy_J_per_m2": 0.78, "rough_electron_barriers_at_the_semiconductors_upper_and_lower_faces_from_the_field_in_its_middle_eV": [0.29, 0.54], "k_mesh": [6, 2, 1], "largest_force_eV_per_angstrom": 0.036, "relaxation_settled": true, "thickest_mixed_layer_angstrom": 2.1, "contact_atoms": 100, "contact_atoms_over_3.6_angstrom_from_the_semiconductors": 64, "structure_from_the_learned_potential": {"lattice_angstrom": [[0.0, 5.44, 0.0], [-19.232, 0.0, 0.0], [3.705, -1.292, 38.307]], "species": ["Mo", "Mo", "Mo", "Mo", "Ir", "Ir", "Ir", "Ir", "Ir", "Ir", "Ir", "Ir", "Ir", "Ir", "Ir", "Ir", "Mo", "Mo", "Mo", "Ir", "Mo", "Ir", "Ir", "Ir", "Ir", "Ir", "Ir", "Ir", "Ir", "Ir", "Ir", "Ir", "Si", "Si", "Si", "Si", "Si", "Si", "Si", "Si", "Si", "Si", "Si", "Ir", "Ir", "Si", "Si", "Si", "Si", "Si", "Si", "Si", "Si", "Si", "Si", "Si", "Si", "Si", "Si", "Si", "Si", "Si", "Si", "Si", "Si", "Si", "Si", "Si", "Si", "Si", "Si", "Si", "Si", "Si", "Si", "Si", "Si", "Si", "Si", "Si", "Si", "Si", "Si", "Si", "Si", "Si", "Si", "Si", "Si", "Si", "Si", "Si", "Si", "Si", "Si", "Si", "Si", "Si", "Si", "Si", "Si", "Si", "Si", "Si", "Si", "Si", "Si", "Si", "Si", "Si", "Si", "Si", "Si", "Si", "Si", "Si", "Si", "Si", "Si", "Si", "Si", "Si", "Si", "Si", "Si", "Si", "Si", "Si", "Si", "Si", "Si", "Si", "Si", "Si", "Si", "Si", "Si", "Si", "Si", "Si", "Si", "Si", "Si", "Si", "Si", "Si", "Si", "Si", "Si", "Si", "Si", "Si", "Si", "Si", "Ir", "Ir", "Si", "Si", "Si", "Si", "Si", "Si", "Si", "Si", "Si", "Si", "Ir", "Ir", "Ir", "Ir", "Ir", "Ir", "Ir", "Ir", "Ir", "Ir", "Ir", "Ir", "Mo", "Mo", "Mo", "Mo", "Ir", "Ir", "Ir", "Ir", "Ir", "Ir", "Ir", "Ir", "Ir", "Ir", "Ir", "Mo", "Ir", "Mo", "Mo", "Mo", "Mo", "Mo", "Mo", "Mo", "Ir", "Ir", "Ir", "Ir", "Ir", "Ir", "Ir", "Ir", "Ir", "Ir", "Ir", "Ir", "Ir", "Ir", "Ir", "Ir", "Mo", "Mo", "Mo", "Mo", "Ir", "Ir", "Ir", "Ir", "Ir", "Ir", "Ir", "Ir"], "cartesian_positions_angstrom": [[-12.884, 4.002, -15.938], [-3.28, 4.039, -15.875], [-17.692, 1.285, -15.871], [-8.084, 1.303, -15.878], [-12.855, 1.294, -15.868], [-15.31, 5.368, -15.868], [-15.26, 2.655, -15.862], [-8.066, 4.003, -15.843], [-5.661, 5.357, -15.834], [-10.461, 5.394, -15.852], [-0.873, 2.616, -15.82], [-5.665, 2.65, -15.82], [-3.237, 1.32, -15.805], [-17.665, 4.041, -15.801], [-10.494, 2.668, -15.814], [-0.84, 5.39, -15.778], [-0.035, 3.953, -13.766], [-14.503, 1.252, -13.77], [-4.891, 1.262, -13.712], [-16.877, 2.606, -13.687], [-9.634, 4.06, -13.707], [-7.27, 5.399, -13.692], [-12.058, 5.3, -13.708], [-14.465, 4.073, -13.659], [-7.28, 2.631, -13.645], [-4.899, 4.042, -13.578], [-2.47, 2.736, -13.573], [-9.67, 1.336, -13.571], [-2.488, 5.431, -13.552], [-12.151, 2.605, -13.531], [-16.861, 5.341, -13.3], [-0.079, 1.228, -13.258], [-11.318, 1.104, -11.85], [-3.383, 4.184, -11.794], [-1.912, 1.466, -11.76], [-5.78, 2.644, -11.711], [-18.142, 2.508, -11.636], [-13.631, 2.893, -11.673], [-7.58, 4.303, -11.653], [-11.362, 4.019, -11.634], [-18.575, 4.93, -11.618], [-9.23, 2.592, -11.573], [-15.729, 4.194, -11.55], [-15.746, 1.762, -11.352], [-11.642, 0.061, -9.834], [-5.675, 1.308, -9.717], [-13.531, 1.473, -9.706], [-3.787, 5.265, -9.652], [-15.44, 0.033, -9.607], [-7.67, 0.027, -9.615], [-9.678, 1.303, -9.564], [-1.908, 1.21, -9.477], [-17.372, 1.578, -9.488], [-19.121, 0.056, -9.423], [-11.536, 4.178, -7.836], [-5.765, 2.647, -7.743], [-13.447, 2.783, -7.728], [-7.678, 4.041, -7.73], [-1.927, 2.726, -7.683], [-9.655, 2.747, -7.69], [-15.346, 4.17, -7.641], [-3.875, 4.022, -7.682], [-19.214, 4.054, -7.616], [-17.253, 2.827, -7.567], [-13.426, 1.397, -5.797], [-9.621, 1.354, -5.782], [-5.782, 1.342, -5.78], [-1.937, 1.355, -5.766], [-17.295, 1.359, -5.743], [-11.538, -0.023, -5.805], [-7.699, -0.024, -5.792], [-3.859, -0.012, -5.78], [-0.007, 0.022, -5.743], [-15.348, 0.057, -5.728], [-11.539, 4.08, -3.846], [-7.693, 4.08, -3.846], [-3.846, 4.08, -3.846], [0.0, 4.08, -3.846], [-15.386, 4.08, -3.846], [-9.616, 2.72, -3.846], [-5.77, 2.72, -3.846], [-1.923, 2.72, -3.846], [-17.309, 2.72, -3.846], [-13.462, 2.72, -3.846], [-9.616, 1.36, -1.923], [-5.77, 1.36, -1.923], [-1.923, 1.36, -1.923], [-17.309, 1.36, -1.923], [-13.462, 1.36, -1.923], [-7.693, 0.0, -1.923], [-3.846, 0.0, -1.923], [-19.232, 0.0, -1.923], [-15.386, 0.0, -1.923], [-11.539, 0.0, -1.923], [-7.693, 4.08, 0.0], [-3.846, 4.08, 0.0], [0.0, 4.08, 0.0], [-15.386, 4.08, 0.0], [-11.539, 4.08, 0.0], [-5.77, 2.72, 0.0], [-1.923, 2.72, 0.0], [-17.309, 2.72, 0.0], [-13.462, 2.72, 0.0], [-9.616, 2.72, 0.0], [-5.77, 1.36, 1.923], [-1.923, 1.36, 1.923], [-17.309, 1.36, 1.923], [-13.462, 1.36, 1.923], [-9.616, 1.36, 1.923], [-3.846, 0.0, 1.923], [-19.232, 0.0, 1.923], [-15.386, 0.0, 1.923], [-11.539, 0.0, 1.923], [-7.693, 0.0, 1.923], [-3.846, 4.08, 3.846], [0.0, 4.08, 3.846], [-15.386, 4.08, 3.846], [-11.539, 4.08, 3.846], [-7.693, 4.08, 3.846], [-1.923, 2.72, 3.846], [-17.309, 2.72, 3.846], [-13.462, 2.72, 3.846], [-9.616, 2.72, 3.846], [-5.77, 2.72, 3.846], [-1.921, 1.355, 5.788], [-17.328, 1.331, 5.769], [-13.481, 1.359, 5.769], [-9.617, 1.35, 5.737], [-5.757, 1.372, 5.779], [-0.01, -0.033, 5.796], [-15.401, -0.015, 5.775], [-11.559, 0.017, 5.752], [-7.677, 0.035, 5.735], [-3.845, -0.006, 5.79], [-9.593, 2.813, 7.556], [-15.43, 4.006, 7.661], [-11.535, 4.065, 7.642], [-7.682, 4.145, 7.65], [-13.471, 2.729, 7.69], [-5.778, 2.754, 7.699], [-19.218, 4.036, 7.736], [-3.844, 4.08, 7.728], [-1.93, 2.703, 7.734], [-17.322, 2.635, 7.726], [-11.461, 0.052, 9.473], [-13.473, 1.214, 9.478], [-9.75, 1.62, 9.508], [-15.361, 5.287, 9.591], [-7.807, 0.03, 9.592], [-19.21, 5.415, 9.653], [-1.94, 1.315, 9.648], [-17.236, 1.317, 9.7], [-6.012, 1.597, 9.727], [-3.852, 5.316, 9.732], [-5.723, 5.275, 11.33], [-8.263, 1.884, 11.358], [-8.054, 4.23, 11.561], [-10.628, 2.576, 11.608], [-3.636, 4.064, 11.69], [-1.543, 2.357, 11.714], [-0.062, 4.266, 11.72], [-10.907, 5.113, 11.724], [-14.943, 4.321, 11.741], [-17.189, 2.547, 11.763], [-5.88, 2.739, 11.768], [-13.518, 1.375, 11.78], [-9.151, -0.012, 13.346], [-11.642, 1.302, 13.356], [-1.993, 4.095, 13.443], [-14.022, 2.816, 13.496], [-16.451, 4.082, 13.563], [-6.74, 1.351, 13.598], [-4.351, 2.679, 13.617], [-6.727, 4.124, 13.627], [-11.579, 4.006, 13.629], [-16.428, 1.343, 13.651], [-18.826, 0.005, 13.683], [-1.986, 1.326, 13.723], [-18.818, 2.673, 13.73], [-4.343, 0.057, 13.762], [-9.144, 2.703, 13.773], [-14.056, 0.001, 13.786], [-3.531, 4.085, 15.82], [-13.166, 1.378, 15.799], [-8.376, 1.334, 15.802], [-17.986, 4.072, 15.84], [-8.358, 4.112, 15.798], [-13.175, 4.044, 15.822], [-10.794, 2.654, 15.808], [-1.182, 2.749, 15.849], [-17.982, 1.346, 15.861], [-15.619, 5.423, 15.858], [-5.962, 0.019, 15.854], [-15.597, 2.713, 15.818], [-3.554, 1.388, 15.881], [-5.958, 2.721, 15.84], [-10.783, 5.416, 15.81], [-1.15, 5.421, 15.869], [-18.789, 2.725, 18.061], [-13.979, 0.004, 18.031], [-9.166, 2.718, 18.015], [-4.361, -0.001, 18.06], [-16.386, 4.068, 18.063], [-11.584, 1.342, 18.022], [-6.768, 4.08, 18.039], [-1.954, 1.361, 18.064], [-13.994, 2.716, 18.037], [-9.187, -0.006, 18.01], [-4.372, 2.736, 18.057], [-18.789, 0.002, 18.066], [-16.382, 1.358, 18.06], [-11.576, 4.069, 18.017], [-6.771, 1.364, 18.04], [-1.963, 4.078, 18.066], [-17.983, 4.088, 20.275], [-13.185, 1.355, 20.252], [-8.372, 4.08, 20.224], [-3.563, 1.365, 20.251], [-15.584, 2.713, 20.277], [-10.774, -0.014, 20.231], [-5.969, 2.719, 20.248], [-1.155, 0.002, 20.26], [-17.987, 1.367, 20.267], [-13.186, 4.078, 20.242], [-8.369, 1.355, 20.222], [-3.56, 4.083, 20.261], [-1.16, 2.72, 20.268], [-15.582, -0.004, 20.272], [-10.78, 2.713, 20.215], [-5.976, 0.009, 20.248]]}, "structure_relaxed_in_r2scan": {"lattice_angstrom": [[0.0, 5.44, 0.0], [-19.232, 0.0, 0.0], [3.597, -1.301, 38.251]], "species": ["Mo", "Mo", "Mo", "Mo", "Ir", "Ir", "Ir", "Ir", "Ir", "Ir", "Ir", "Ir", "Ir", "Ir", "Ir", "Ir", "Mo", "Mo", "Mo", "Ir", "Mo", "Ir", "Ir", "Ir", "Ir", "Ir", "Ir", "Ir", "Ir", "Ir", "Ir", "Ir", "Si", "Si", "Si", "Si", "Si", "Si", "Si", "Si", "Si", "Si", "Si", "Ir", "Ir", "Si", "Si", "Si", "Si", "Si", "Si", "Si", "Si", "Si", "Si", "Si", "Si", "Si", "Si", "Si", "Si", "Si", "Si", "Si", "Si", "Si", "Si", "Si", "Si", "Si", "Si", "Si", "Si", "Si", "Si", "Si", "Si", "Si", "Si", "Si", "Si", "Si", "Si", "Si", "Si", "Si", "Si", "Si", "Si", "Si", "Si", "Si", "Si", "Si", "Si", "Si", "Si", "Si", "Si", "Si", "Si", "Si", "Si", "Si", "Si", "Si", "Si", "Si", "Si", "Si", "Si", "Si", "Si", "Si", "Si", "Si", "Si", "Si", "Si", "Si", "Si", "Si", "Si", "Si", "Si", "Si", "Si", "Si", "Si", "Si", "Si", "Si", "Si", "Si", "Si", "Si", "Si", "Si", "Si", "Si", "Si", "Si", "Si", "Si", "Si", "Si", "Si", "Si", "Si", "Si", "Si", "Si", "Si", "Si", "Ir", "Ir", "Si", "Si", "Si", "Si", "Si", "Si", "Si", "Si", "Si", "Si", "Ir", "Ir", "Ir", "Ir", "Ir", "Ir", "Ir", "Ir", "Ir", "Ir", "Ir", "Ir", "Mo", "Mo", "Mo", "Mo", "Ir", "Ir", "Ir", "Ir", "Ir", "Ir", "Ir", "Ir", "Ir", "Ir", "Ir", "Mo", "Ir", "Mo", "Mo", "Mo", "Mo", "Mo", "Mo", "Mo", "Ir", "Ir", "Ir", "Ir", "Ir", "Ir", "Ir", "Ir", "Ir", "Ir", "Ir", "Ir", "Ir", "Ir", "Ir", "Ir", "Mo", "Mo", "Mo", "Mo", "Ir", "Ir", "Ir", "Ir", "Ir", "Ir", "Ir", "Ir"], "cartesian_positions_angstrom": [[-12.93, 4.026, -15.892], [-3.299, 4.07, -15.853], [-17.732, 1.314, -15.844], [-8.122, 1.345, -15.838], [-12.896, 1.32, -15.86], [-15.341, 5.404, -15.844], [-15.297, 2.69, -15.854], [-8.097, 4.062, -15.827], [-5.675, 5.412, -15.814], [-10.489, 5.434, -15.831], [-0.898, 2.661, -15.836], [-5.683, 2.694, -15.821], [-3.264, 1.361, -15.802], [-17.702, 4.059, -15.789], [-10.514, 2.711, -15.794], [-0.871, 5.429, -15.799], [-0.088, 4.019, -13.76], [-14.527, 1.279, -13.741], [-4.912, 1.326, -13.686], [-16.893, 2.629, -13.68], [-9.657, 4.115, -13.657], [-7.29, 5.437, -13.691], [-12.084, 5.307, -13.691], [-14.51, 4.073, -13.608], [-7.276, 2.683, -13.671], [-4.912, 4.098, -13.548], [-2.507, 2.776, -13.537], [-9.707, 1.414, -13.52], [-2.494, 5.489, -13.512], [-12.209, 2.601, -13.53], [-16.922, 5.355, -13.4], [-0.068, 1.29, -13.274], [-11.403, 1.118, -11.816], [-3.385, 4.235, -11.777], [-1.839, 1.532, -11.744], [-5.834, 2.639, -11.723], [-18.084, 2.481, -11.58], [-13.714, 2.935, -11.63], [-7.656, 4.311, -11.668], [-11.572, 4.057, -11.566], [-18.492, 4.825, -11.59], [-9.437, 2.741, -11.481], [-15.964, 4.142, -11.529], [-15.721, 1.673, -11.356], [-11.635, 0.123, -9.761], [-5.692, 1.334, -9.72], [-13.592, 1.415, -9.724], [-3.806, 5.284, -9.646], [-15.497, -0.048, -9.61], [-7.689, 0.05, -9.633], [-9.668, 1.367, -9.542], [-1.918, 1.218, -9.469], [-17.382, 1.49, -9.47], [-19.157, 0.017, -9.457], [-11.549, 4.168, -7.825], [-5.772, 2.662, -7.737], [-13.447, 2.738, -7.747], [-7.68, 4.073, -7.729], [-1.93, 2.729, -7.676], [-9.648, 2.77, -7.669], [-15.341, 4.132, -7.632], [-3.878, 4.031, -7.675], [-19.21, 4.038, -7.628], [-17.253, 2.793, -7.584], [-13.436, 1.388, -5.795], [-9.627, 1.355, -5.78], [-5.786, 1.349, -5.776], [-1.938, 1.352, -5.765], [-17.297, 1.348, -5.742], [-11.547, -0.027, -5.805], [-7.697, -0.013, -5.786], [-3.863, -0.005, -5.776], [-0.01, 0.013, -5.755], [-15.352, 0.041, -5.731], [-11.539, 4.08, -3.846], [-7.693, 4.08, -3.846], [-3.846, 4.08, -3.846], [0.0, 4.08, -3.846], [-15.386, 4.08, -3.846], [-9.616, 2.72, -3.846], [-5.77, 2.72, -3.846], [-1.923, 2.72, -3.846], [-17.309, 2.72, -3.846], [-13.462, 2.72, -3.846], [-9.616, 1.36, -1.923], [-5.77, 1.36, -1.923], [-1.923, 1.36, -1.923], [-17.309, 1.36, -1.923], [-13.462, 1.36, -1.923], [-7.693, 0.0, -1.923], [-3.846, 0.0, -1.923], [-19.232, 0.0, -1.923], [-15.386, 0.0, -1.923], [-11.539, 0.0, -1.923], [-7.693, 4.08, 0.0], [-3.846, 4.08, 0.0], [0.0, 4.08, 0.0], [-15.386, 4.08, 0.0], [-11.539, 4.08, 0.0], [-5.77, 2.72, 0.0], [-1.923, 2.72, 0.0], [-17.309, 2.72, 0.0], [-13.462, 2.72, 0.0], [-9.616, 2.72, 0.0], [-5.77, 1.36, 1.923], [-1.923, 1.36, 1.923], [-17.309, 1.36, 1.923], [-13.462, 1.36, 1.923], [-9.616, 1.36, 1.923], [-3.846, 0.0, 1.923], [-19.232, 0.0, 1.923], [-15.386, 0.0, 1.923], [-11.539, 0.0, 1.923], [-7.693, 0.0, 1.923], [-3.846, 4.08, 3.846], [0.0, 4.08, 3.846], [-15.386, 4.08, 3.846], [-11.539, 4.08, 3.846], [-7.693, 4.08, 3.846], [-1.923, 2.72, 3.846], [-17.309, 2.72, 3.846], [-13.462, 2.72, 3.846], [-9.616, 2.72, 3.846], [-5.77, 2.72, 3.846], [-1.92, 1.354, 5.789], [-17.325, 1.33, 5.766], [-13.477, 1.365, 5.773], [-9.607, 1.356, 5.74], [-5.746, 1.377, 5.778], [-0.008, -0.035, 5.793], [-15.396, -0.01, 5.77], [-11.555, 0.023, 5.762], [-7.664, 0.036, 5.741], [-3.837, -0.013, 5.792], [-9.574, 2.84, 7.55], [-15.425, 4.022, 7.658], [-11.531, 4.08, 7.66], [-7.659, 4.171, 7.675], [-13.468, 2.737, 7.693], [-5.774, 2.748, 7.704], [-19.218, 4.02, 7.723], [-3.835, 4.076, 7.74], [-1.928, 2.677, 7.751], [-17.308, 2.634, 7.721], [-11.441, 0.108, 9.477], [-13.476, 1.252, 9.509], [-9.691, 1.622, 9.475], [-15.359, 5.301, 9.596], [-7.758, 0.098, 9.599], [-19.191, 5.398, 9.635], [-1.915, 1.309, 9.693], [-17.244, 1.313, 9.696], [-5.778, 1.493, 9.696], [-3.876, 5.398, 9.687], [-5.738, 5.146, 11.343], [-8.531, 1.983, 11.447], [-8.143, 4.29, 11.539], [-10.873, 2.67, 11.584], [-3.644, 4.064, 11.72], [-1.725, 2.557, 11.674], [0.064, 4.192, 11.635], [-10.996, 5.212, 11.756], [-15.172, 4.148, 11.688], [-17.148, 2.617, 11.7], [-6.002, 2.701, 11.71], [-13.523, 1.505, 11.794], [-9.257, 0.013, 13.371], [-11.725, 1.381, 13.414], [-2.161, 4.162, 13.648], [-14.16, 2.863, 13.551], [-16.545, 4.137, 13.689], [-6.871, 1.397, 13.581], [-4.499, 2.717, 13.623], [-6.869, 4.146, 13.653], [-11.688, 4.061, 13.633], [-16.579, 1.412, 13.677], [-18.964, -0.003, 13.654], [-2.13, 1.401, 13.699], [-18.949, 2.691, 13.666], [-4.466, 0.084, 13.736], [-9.286, 2.753, 13.794], [-14.203, 0.019, 13.656], [-3.69, 4.11, 15.862], [-13.309, 1.39, 15.793], [-8.52, 1.372, 15.824], [-18.14, 4.106, 15.84], [-8.5, 4.138, 15.83], [-13.306, 4.088, 15.803], [-10.933, 2.692, 15.833], [-1.307, 2.758, 15.863], [-18.133, 1.374, 15.841], [-15.737, 5.473, 15.852], [-6.098, 0.051, 15.845], [-15.712, 2.737, 15.81], [-3.696, 1.409, 15.889], [-6.1, 2.745, 15.82], [-10.906, 5.456, 15.817], [-1.294, 5.467, 15.832], [-18.928, 2.75, 18.026], [-14.116, 0.028, 17.998], [-9.311, 2.743, 18.009], [-4.505, 0.037, 18.046], [-16.528, 4.108, 18.037], [-11.728, 1.382, 18.026], [-6.899, 4.124, 18.026], [-2.096, 1.396, 18.054], [-14.117, 2.754, 18.034], [-9.312, 0.019, 18.008], [-4.502, 2.757, 18.058], [-18.922, 0.031, 18.043], [-16.526, 1.385, 18.047], [-11.722, 4.101, 18.009], [-6.908, 1.388, 18.031], [-2.104, 4.104, 18.055], [-18.119, 4.124, 20.247], [-13.32, 1.388, 20.225], [-8.498, 4.106, 20.2], [-3.696, 1.407, 20.234], [-15.718, 2.743, 20.242], [-10.908, 0.015, 20.222], [-6.103, 2.754, 20.247], [-1.286, 0.032, 20.239], [-18.12, 1.381, 20.226], [-13.326, 4.1, 20.22], [-8.503, 1.38, 20.205], [-3.696, 4.114, 20.24], [-1.293, 2.756, 20.236], [-15.721, 0.021, 20.21], [-10.918, 2.745, 20.194], [-6.121, 0.04, 20.223]]}}, {"contact_face": "(20-21)", "contact_strains_percent": [-1.1, -3.7], "area_angstrom2": 104.6, "formula": "Ir77Mo23Si130", "electron_barrier_eV": 0.68, "hole_barrier_eV": 0.44, "interface_energy_J_per_m2": 0.42, "rough_electron_barriers_at_the_semiconductors_upper_and_lower_faces_from_the_field_in_its_middle_eV": [0.74, 0.63], "k_mesh": [6, 2, 1], "largest_force_eV_per_angstrom": 0.078, "relaxation_settled": true, "thickest_mixed_layer_angstrom": 3.4, "contact_atoms": 100, "contact_atoms_over_3.6_angstrom_from_the_semiconductors": 46, "structure_from_the_learned_potential": {"lattice_angstrom": [[0.0, 5.44, 0.0], [-19.232, 0.0, 0.0], [5.122, 1.705, 37.7]], "species": ["Mo", "Mo", "Ir", "Ir", "Ir", "Ir", "Ir", "Ir", "Ir", "Mo", "Mo", "Ir", "Ir", "Si", "Ir", "Si", "Si", "Si", "Si", "Si", "Si", "Ir", "Si", "Ir", "Si", "Ir", "Ir", "Ir", "Si", "Ir", "Si", "Si", "Si", "Si", "Ir", "Si", "Si", "Si", "Si", "Si", "Si", "Si", "Si", "Si", "Si", "Si", "Si", "Si", "Si", "Si", "Si", "Si", "Si", "Si", "Si", "Si", "Si", "Si", "Si", "Si", "Si", "Si", "Si", "Si", "Si", "Si", "Si", "Si", "Si", "Si", "Si", "Si", "Si", "Si", "Si", "Si", "Si", "Si", "Si", "Si", "Si", "Si", "Si", "Si", "Si", "Si", "Si", "Si", "Si", "Si", "Si", "Si", "Si", "Si", "Si", "Si", "Si", "Si", "Si", "Si", "Si", "Si", "Si", "Si", "Si", "Si", "Si", "Si", "Si", "Si", "Si", "Si", "Si", "Si", "Si", "Si", "Si", "Si", "Si", "Si", "Si", "Si", "Si", "Si", "Si", "Si", "Si", "Si", "Si", "Si", "Si", "Si", "Si", "Si", "Si", "Si", "Si", "Si", "Si", "Si", "Ir", "Si", "Ir", "Ir", "Si", "Si", "Ir", "Ir", "Si", "Si", "Mo", "Si", "Si", "Ir", "Ir", "Si", "Ir", "Ir", "Si", "Mo", "Si", "Ir", "Mo", "Ir", "Si", "Ir", "Ir", "Ir", "Ir", "Ir", "Ir", "Mo", "Mo", "Ir", "Ir", "Ir", "Ir", "Ir", "Ir", "Ir", "Mo", "Mo", "Ir", "Ir", "Mo", "Mo", "Ir", "Ir", "Ir", "Ir", "Ir", "Ir", "Ir", "Ir", "Ir", "Ir", "Mo", "Mo", "Ir", "Ir", "Mo", "Mo", "Ir", "Ir", "Ir", "Ir", "Ir", "Ir", "Ir", "Ir", "Ir", "Ir", "Mo", "Mo", "Ir", "Ir", "Mo", "Mo", "Ir", "Ir", "Ir", "Ir", "Ir", "Ir", "Ir", "Ir", "Ir", "Ir", "Mo", "Mo"], "cartesian_positions_angstrom": [[-0.912, 1.546, -13.764], [-10.238, 4.208, -13.825], [-15.11, 5.521, -13.784], [-5.367, 2.763, -13.683], [-0.87, 4.245, -13.671], [-10.216, 1.484, -13.652], [-5.306, 5.512, -13.629], [-7.655, 4.141, -13.373], [-15.082, 2.785, -13.538], [-7.597, 1.395, -13.344], [-17.294, 4.122, -13.436], [-17.448, 1.446, -13.398], [-12.469, 0.129, -13.395], [-3.213, 4.21, -13.122], [-12.443, 2.823, -13.386], [-3.428, 1.468, -12.754], [-18.737, 5.463, -11.979], [-9.098, 2.918, -11.78], [-14.069, 1.299, -11.929], [-15.297, 4.315, -11.711], [-18.321, 2.616, -11.52], [-1.489, 2.821, -11.362], [-6.218, 4.536, -11.572], [-9.338, 5.326, -11.53], [-11.566, 4.111, -11.53], [-1.862, 0.117, -11.265], [-4.357, 3.166, -11.132], [-11.544, 1.561, -11.121], [-13.256, 1.895, -9.584], [-17.304, 4.447, -10.379], [-0.39, 4.332, -9.823], [-3.002, 1.805, -9.773], [-0.52, 1.48, -9.57], [-9.542, 1.667, -9.847], [-14.869, 5.638, -9.844], [-3.943, 5.021, -9.702], [-5.575, 1.537, -9.74], [-7.544, 0.048, -9.844], [-12.456, 5.101, -9.64], [-17.132, 1.38, -9.697], [-17.217, 2.717, -7.724], [-1.978, 2.503, -7.629], [-13.476, 2.891, -7.52], [-19.285, 3.874, -7.589], [-7.597, 4.164, -7.808], [-9.558, 2.826, -7.778], [-11.529, 4.175, -7.671], [-5.727, 2.704, -7.678], [-3.796, 4.047, -7.588], [-15.381, 4.264, -7.879], [-13.484, 1.352, -5.752], [-9.581, 1.426, -5.826], [-5.791, 1.362, -5.757], [-1.944, 1.258, -5.695], [-17.279, 1.364, -5.778], [-11.508, 0.071, -5.758], [-7.693, 0.0, -5.807], [-3.88, -0.008, -5.722], [0.018, -0.017, -5.792], [-15.397, -0.015, -5.801], [-11.539, 4.08, -3.846], [-7.693, 4.08, -3.846], [-3.846, 4.08, -3.846], [0.0, 4.08, -3.846], [-15.386, 4.08, -3.846], [-9.616, 2.72, -3.846], [-5.77, 2.72, -3.846], [-1.923, 2.72, -3.846], [-17.309, 2.72, -3.846], [-13.462, 2.72, -3.846], [-9.616, 1.36, -1.923], [-5.77, 1.36, -1.923], [-1.923, 1.36, -1.923], [-17.309, 1.36, -1.923], [-13.462, 1.36, -1.923], [-7.693, 0.0, -1.923], [-3.846, 0.0, -1.923], [-19.232, 0.0, -1.923], [-15.386, 0.0, -1.923], [-11.539, 0.0, -1.923], [-7.693, 4.08, 0.0], [-3.846, 4.08, 0.0], [0.0, 4.08, 0.0], [-15.386, 4.08, 0.0], [-11.539, 4.08, 0.0], [-5.77, 2.72, 0.0], [-1.923, 2.72, 0.0], [-17.309, 2.72, 0.0], [-13.462, 2.72, 0.0], [-9.616, 2.72, 0.0], [-5.77, 1.36, 1.923], [-1.923, 1.36, 1.923], [-17.309, 1.36, 1.923], [-13.462, 1.36, 1.923], [-9.616, 1.36, 1.923], [-3.846, 0.0, 1.923], [-19.232, 0.0, 1.923], [-15.386, 0.0, 1.923], [-11.539, 0.0, 1.923], [-7.693, 0.0, 1.923], [-3.846, 4.08, 3.846], [0.0, 4.08, 3.846], [-15.386, 4.08, 3.846], [-11.539, 4.08, 3.846], [-7.693, 4.08, 3.846], [-1.923, 2.72, 3.846], [-17.309, 2.72, 3.846], [-13.462, 2.72, 3.846], [-9.616, 2.72, 3.846], [-5.77, 2.72, 3.846], [-1.941, 1.376, 5.8], [-17.305, 1.35, 5.765], [-13.431, 1.331, 5.748], [-9.62, 1.396, 5.81], [-5.799, 1.335, 5.743], [-0.008, -0.01, 5.781], [-15.376, 0.011, 5.755], [-11.509, -0.022, 5.782], [-7.728, 0.0, 5.781], [-3.867, 0.01, 5.757], [-19.202, 4.015, 7.678], [-5.833, 2.712, 7.63], [-13.45, 2.7, 7.644], [-15.329, 4.077, 7.651], [-3.955, 4.114, 7.685], [-1.99, 2.781, 7.727], [-17.224, 2.686, 7.704], [-7.704, 4.107, 7.73], [-11.55, 4.087, 7.734], [-9.6, 2.7, 7.811], [-0.093, 0.047, 9.473], [-2.054, 1.306, 9.553], [-4.024, 0.066, 9.588], [-11.64, 0.151, 9.598], [-9.588, 1.237, 9.737], [-17.417, 1.419, 9.693], [-5.965, 1.646, 9.715], [-13.556, 1.604, 9.72], [-14.929, 5.057, 9.765], [-7.57, 5.214, 9.833], [-6.545, 3.382, 11.355], [-12.208, 4.33, 11.489], [-14.377, 3.278, 11.376], [-16.543, 5.409, 11.403], [-4.135, 4.111, 11.501], [-18.876, 4.553, 11.561], [-10.962, 2.206, 11.616], [-17.197, 2.731, 11.587], [-2.215, 1.633, 11.859], [-8.839, 3.104, 11.905], [-5.962, 0.574, 12.029], [-13.23, 1.849, 12.953], [-9.436, 0.596, 12.692], [-0.534, 2.895, 12.96], [-3.854, 0.549, 13.185], [-18.177, 1.234, 13.29], [-1.104, 5.494, 13.333], [-11.563, 0.174, 13.424], [-15.131, 4.509, 13.375], [-15.748, 1.765, 13.502], [-5.559, 3.227, 13.525], [-7.747, 4.589, 13.547], [-3.05, 3.341, 13.62], [-7.614, 1.834, 13.606], [-11.11, 3.272, 13.779], [-17.448, 4.452, 13.794], [-13.828, 3.138, 14.914], [-13.855, 0.419, 14.92], [-4.584, 1.835, 15.394], [-4.576, 4.592, 15.42], [-9.37, 3.172, 15.418], [-9.384, 0.444, 15.409], [-18.93, 3.106, 15.495], [-18.92, 0.427, 15.562], [-1.939, 1.766, 15.694], [-11.665, 1.781, 15.77], [-1.927, 4.5, 15.799], [-16.292, 3.073, 15.861], [-6.814, 0.458, 15.835], [-11.697, 4.546, 15.849], [-6.824, 3.206, 15.852], [-16.272, 0.426, 15.856], [-8.339, 4.547, 17.569], [-17.899, 1.792, 17.585], [-13.209, 0.442, 17.558], [-3.518, 3.148, 17.484], [-13.136, 3.14, 17.585], [-3.48, 0.444, 17.554], [-8.338, 1.795, 17.563], [-17.909, 4.486, 17.595], [-15.352, 4.507, 17.958], [-5.733, 1.8, 17.918], [-15.35, 1.794, 17.995], [-5.727, 4.539, 17.935], [-10.577, 0.452, 17.919], [-0.939, 3.142, 17.92], [-10.563, 3.155, 17.913], [-0.917, 0.439, 17.967], [-12.08, 4.519, 19.692], [-2.436, 1.794, 19.716], [-16.868, 0.43, 19.717], [-7.265, 3.168, 19.692], [-16.873, 3.157, 19.737], [-7.258, 0.446, 19.727], [-12.077, 1.79, 19.718], [-2.436, 4.51, 19.723], [-19.086, 4.497, 20.089], [-9.492, 1.807, 20.068], [-19.084, 1.801, 20.095], [-9.498, 4.523, 20.06], [-14.286, 0.429, 20.087], [-4.668, 3.156, 20.05], [-14.282, 3.152, 20.069], [-4.655, 0.435, 20.071], [-15.809, 4.526, 21.824], [-6.182, 1.807, 21.825], [-1.344, 0.425, 21.874], [-11.034, 3.178, 21.86], [-1.324, 3.143, 21.896], [-11.021, 0.42, 21.834], [-15.81, 1.81, 21.842], [-6.179, 4.491, 21.826], [-3.575, 4.481, 22.225], [-13.282, 1.783, 22.249], [-3.575, 1.819, 22.23], [-13.291, 4.54, 22.262], [-18.02, 0.434, 22.203], [-8.446, 3.181, 22.196], [-17.941, 3.161, 22.258], [-8.405, 0.424, 22.249]]}, "structure_relaxed_in_r2scan": {"lattice_angstrom": [[0.0, 5.44, 0.0], [-19.232, 0.0, 0.0], [5.287, 1.72, 37.762]], "species": ["Mo", "Mo", "Ir", "Ir", "Ir", "Ir", "Ir", "Ir", "Ir", "Mo", "Mo", "Ir", "Ir", "Si", "Ir", "Si", "Si", "Si", "Si", "Si", "Si", "Ir", "Si", "Ir", "Si", "Ir", "Ir", "Ir", "Si", "Ir", "Si", "Si", "Si", "Si", "Ir", "Si", "Si", "Si", "Si", "Si", "Si", "Si", "Si", "Si", "Si", "Si", "Si", "Si", "Si", "Si", "Si", "Si", "Si", "Si", "Si", "Si", "Si", "Si", "Si", "Si", "Si", "Si", "Si", "Si", "Si", "Si", "Si", "Si", "Si", "Si", "Si", "Si", "Si", "Si", "Si", "Si", "Si", "Si", "Si", "Si", "Si", "Si", "Si", "Si", "Si", "Si", "Si", "Si", "Si", "Si", "Si", "Si", "Si", "Si", "Si", "Si", "Si", "Si", "Si", "Si", "Si", "Si", "Si", "Si", "Si", "Si", "Si", "Si", "Si", "Si", "Si", "Si", "Si", "Si", "Si", "Si", "Si", "Si", "Si", "Si", "Si", "Si", "Si", "Si", "Si", "Si", "Si", "Si", "Si", "Si", "Si", "Si", "Si", "Si", "Si", "Si", "Si", "Si", "Si", "Si", "Ir", "Si", "Ir", "Ir", "Si", "Si", "Ir", "Ir", "Si", "Si", "Mo", "Si", "Si", "Ir", "Ir", "Si", "Ir", "Ir", "Si", "Mo", "Si", "Ir", "Mo", "Ir", "Si", "Ir", "Ir", "Ir", "Ir", "Ir", "Ir", "Mo", "Mo", "Ir", "Ir", "Ir", "Ir", "Ir", "Ir", "Ir", "Mo", "Mo", "Ir", "Ir", "Mo", "Mo", "Ir", "Ir", "Ir", "Ir", "Ir", "Ir", "Ir", "Ir", "Ir", "Ir", "Mo", "Mo", "Ir", "Ir", "Mo", "Mo", "Ir", "Ir", "Ir", "Ir", "Ir", "Ir", "Ir", "Ir", "Ir", "Ir", "Mo", "Mo", "Ir", "Ir", "Mo", "Mo", "Ir", "Ir", "Ir", "Ir", "Ir", "Ir", "Ir", "Ir", "Ir", "Ir", "Mo", "Mo"], "cartesian_positions_angstrom": [[-1.203, 1.508, -13.898], [-10.366, 4.148, -13.755], [-15.264, 5.504, -13.803], [-5.484, 2.741, -13.697], [-0.979, 4.127, -13.746], [-10.387, 1.434, -13.818], [-5.534, 5.524, -13.694], [-7.784, 4.093, -13.354], [-15.256, 2.794, -13.573], [-7.778, 1.436, -13.417], [-17.514, 4.175, -13.433], [-17.616, 1.513, -13.422], [-12.593, 0.068, -13.431], [-3.346, 4.087, -13.26], [-12.616, 2.744, -13.47], [-3.641, 1.299, -12.734], [-19.192, 5.719, -12.111], [-9.219, 3.362, -11.599], [-14.171, 1.265, -11.999], [-15.399, 4.278, -11.728], [-17.801, 2.658, -11.266], [-1.055, 2.416, -11.261], [-6.11, 4.31, -11.645], [-9.149, 5.779, -11.578], [-11.769, 3.998, -11.616], [-2.239, -0.205, -11.414], [-4.143, 3.09, -11.155], [-11.674, 1.552, -11.169], [-13.352, 1.859, -9.583], [-17.501, 4.979, -10.742], [-0.391, 4.279, -9.89], [-2.735, 1.687, -9.781], [0.032, 1.155, -9.507], [-9.727, 1.89, -9.89], [-14.854, 5.535, -9.83], [-3.937, 4.977, -9.632], [-5.408, 1.519, -9.709], [-7.343, 0.043, -10.004], [-12.416, 5.095, -9.693], [-16.736, 1.495, -9.502], [-17.207, 2.766, -7.603], [-2.029, 2.463, -7.603], [-13.454, 2.894, -7.509], [-19.32, 3.8, -7.626], [-7.567, 4.208, -7.891], [-9.538, 2.865, -7.775], [-11.515, 4.198, -7.696], [-5.728, 2.708, -7.684], [-3.791, 4.02, -7.529], [-15.333, 4.268, -7.812], [-13.457, 1.355, -5.747], [-9.567, 1.433, -5.833], [-5.805, 1.373, -5.761], [-1.948, 1.24, -5.67], [-17.299, 1.332, -5.753], [-11.492, 0.073, -5.761], [-7.689, -0.01, -5.833], [-3.896, 0.002, -5.706], [-0.005, -0.062, -5.824], [-15.376, 0.003, -5.773], [-11.539, 4.08, -3.846], [-7.693, 4.08, -3.846], [-3.846, 4.08, -3.846], [0.0, 4.08, -3.846], [-15.386, 4.08, -3.846], [-9.616, 2.72, -3.846], [-5.77, 2.72, -3.846], [-1.923, 2.72, -3.846], [-17.309, 2.72, -3.846], [-13.462, 2.72, -3.846], [-9.616, 1.36, -1.923], [-5.77, 1.36, -1.923], [-1.923, 1.36, -1.923], [-17.309, 1.36, -1.923], [-13.462, 1.36, -1.923], [-7.693, 0.0, -1.923], [-3.846, 0.0, -1.923], [-19.232, 0.0, -1.923], [-15.386, 0.0, -1.923], [-11.539, 0.0, -1.923], [-7.693, 4.08, 0.0], [-3.846, 4.08, 0.0], [0.0, 4.08, 0.0], [-15.386, 4.08, 0.0], [-11.539, 4.08, 0.0], [-5.77, 2.72, 0.0], [-1.923, 2.72, 0.0], [-17.309, 2.72, 0.0], [-13.462, 2.72, 0.0], [-9.616, 2.72, 0.0], [-5.77, 1.36, 1.923], [-1.923, 1.36, 1.923], [-17.309, 1.36, 1.923], [-13.462, 1.36, 1.923], [-9.616, 1.36, 1.923], [-3.846, 0.0, 1.923], [-19.232, 0.0, 1.923], [-15.386, 0.0, 1.923], [-11.539, 0.0, 1.923], [-7.693, 0.0, 1.923], [-3.846, 4.08, 3.846], [0.0, 4.08, 3.846], [-15.386, 4.08, 3.846], [-11.539, 4.08, 3.846], [-7.693, 4.08, 3.846], [-1.923, 2.72, 3.846], [-17.309, 2.72, 3.846], [-13.462, 2.72, 3.846], [-9.616, 2.72, 3.846], [-5.77, 2.72, 3.846], [-1.936, 1.379, 5.81], [-17.305, 1.365, 5.775], [-13.421, 1.324, 5.739], [-9.616, 1.405, 5.816], [-5.788, 1.33, 5.737], [-0.0, -0.006, 5.792], [-15.378, 0.023, 5.743], [-11.491, -0.021, 5.777], [-7.727, 0.008, 5.769], [-3.856, 0.005, 5.763], [-19.195, 4.032, 7.705], [-5.823, 2.712, 7.616], [-13.429, 2.723, 7.606], [-15.32, 4.095, 7.629], [-3.944, 4.119, 7.702], [-1.976, 2.791, 7.734], [-17.212, 2.694, 7.723], [-7.694, 4.109, 7.702], [-11.527, 4.093, 7.727], [-9.578, 2.688, 7.837], [-0.084, 0.075, 9.503], [-2.059, 1.325, 9.563], [-4.022, 0.079, 9.615], [-11.628, 0.153, 9.592], [-9.547, 1.208, 9.771], [-17.391, 1.427, 9.713], [-5.974, 1.679, 9.712], [-13.527, 1.648, 9.678], [-14.892, 5.106, 9.709], [-7.521, 5.179, 9.808], [-6.54, 3.396, 11.314], [-12.207, 4.297, 11.455], [-14.408, 3.297, 11.271], [-16.446, 5.416, 11.402], [-4.172, 4.138, 11.512], [-18.809, 4.556, 11.581], [-10.946, 2.216, 11.634], [-17.156, 2.721, 11.602], [-2.23, 1.751, 11.849], [-8.816, 3.08, 11.924], [-5.986, 0.582, 11.996], [-13.277, 1.872, 12.908], [-9.445, 0.538, 12.672], [-0.536, 2.938, 12.98], [-3.872, 0.622, 13.182], [-18.215, 1.204, 13.164], [-1.14, 5.548, 13.323], [-11.584, 0.178, 13.398], [-15.107, 4.464, 13.357], [-15.75, 1.73, 13.541], [-5.495, 2.988, 13.448], [-7.726, 4.575, 13.567], [-3.075, 3.382, 13.632], [-7.649, 1.783, 13.638], [-11.143, 3.268, 13.765], [-17.422, 4.487, 13.805], [-13.841, 3.118, 14.924], [-13.832, 0.411, 14.88], [-4.598, 1.831, 15.442], [-4.612, 4.584, 15.429], [-9.392, 3.168, 15.431], [-9.381, 0.428, 15.38], [-18.93, 3.09, 15.46], [-18.939, 0.444, 15.541], [-1.957, 1.785, 15.702], [-11.661, 1.777, 15.755], [-1.938, 4.509, 15.798], [-16.297, 3.11, 15.881], [-6.827, 0.459, 15.866], [-11.687, 4.551, 15.843], [-6.824, 3.202, 15.83], [-16.246, 0.429, 15.883], [-8.339, 4.541, 17.584], [-17.898, 1.794, 17.569], [-13.217, 0.439, 17.523], [-3.508, 3.17, 17.486], [-13.123, 3.147, 17.589], [-3.479, 0.453, 17.551], [-8.34, 1.793, 17.574], [-17.914, 4.495, 17.578], [-15.358, 4.506, 17.982], [-5.734, 1.802, 17.952], [-15.344, 1.802, 17.992], [-5.73, 4.54, 17.964], [-10.57, 0.448, 17.931], [-0.931, 3.148, 17.928], [-10.568, 3.146, 17.896], [-0.908, 0.447, 17.956], [-12.067, 4.522, 19.7], [-2.435, 1.793, 19.707], [-16.869, 0.429, 19.714], [-7.264, 3.159, 19.715], [-16.893, 3.15, 19.715], [-7.246, 0.447, 19.724], [-12.063, 1.789, 19.715], [-2.434, 4.526, 19.715], [-19.094, 4.498, 20.088], [-9.484, 1.802, 20.082], [-19.092, 1.807, 20.088], [-9.485, 4.518, 20.08], [-14.267, 0.441, 20.084], [-4.649, 3.162, 20.073], [-14.284, 3.155, 20.055], [-4.652, 0.446, 20.089], [-15.803, 4.516, 21.774], [-6.148, 1.804, 21.835], [-1.336, 0.427, 21.894], [-11.027, 3.167, 21.872], [-1.31, 3.169, 21.868], [-11.023, 0.422, 21.834], [-15.791, 1.801, 21.796], [-6.158, 4.505, 21.84], [-3.562, 4.49, 22.233], [-13.261, 1.808, 22.261], [-3.546, 1.815, 22.243], [-13.28, 4.541, 22.266], [-18.006, 0.446, 22.194], [-8.437, 3.165, 22.18], [-17.918, 3.156, 22.31], [-8.417, 0.413, 22.29]]}}], "notes_on_the_results": {"notes": ["the chemical potentials given are in the middle of the range that the two crystals allow; the search could add or remove atoms at those, as if from a reservoir, and the interface energy includes what that gained; had the two crystals been their only source, with pure elements left over, the same cells would give about 0.7 J/m², or less if those elements reacted in turn", "in all of its cells the two crystals have mixed, so the interface isn't abrupt: the barrier there is that of the mixed layer found, and not of the contact's own crystal and face, and the interface energy includes the heat of that reaction, as far as this thin cell and short search let it go"]}, "run_times": ["structure search with the learned potential PET-MAD, 2 runs (230 atoms): 884 to 1,210 s each on 16 vCPUs (AMD EPYC).", "r²SCAN relaxation in our DFT code, 2 runs (230 atoms): 945 to 2,252 s each on 60 vCPUs (AMD EPYC).", "r²SCAN single point in our DFT code (230 atoms): 540 s on 60 vCPUs (AMD EPYC).", "r²SCAN single point in our DFT code (230 atoms): 205 s on 60 vCPUs (AMD EPYC)."]}